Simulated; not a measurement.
{"molecule": "ZrCl(OH)2", "what": "The cross section and rate for the ionisation of chlorodihydroxozirconium by electrons, with its polarisability, in the gas", "formula": "H2ClO2Zr", "ligands": {"OH": "hydroxo"}, "about": "Each species is calculated as one molecule in vacuum, in its lowest form found. Molecules are chosen to fill series, and some have never been made.", "series": ["The ions of MCl(OH)2, in the gas", "The ions of Zr(OH)2X, in the gas", "The ions of ZrClX2, in the gas", "The ions of ZrClₙ(OH)2, in the gas", "The ions of ZrCl₃₋ₙ(OH)ₙ, in the gas", "The ions of ZrCl(OH)ₙ, in the gas"], "method": {"structure": "The lowest form found of the neutral, a doublet, from starts that the learned potential OrbMol-v2 proposed. It was relaxed in ωB97X-D3(BJ), in PySCF.", "cross_section": "The binary-encounter-Bethe (BEB) model of Kim and Rudd (Phys. Rev. A 50, 3954), a formula with no fitted constant, on the binding and kinetic energies of Hartree–Fock orbitals from PySCF 2.15.1. Those are in def2-TZVP. The level with the largest share (100%) of the orbital that ωB97X-D3(BJ)'s ion lacks is moved to ωB97M-V's vertical ionisation energy, as is any that lies above that, and the others keep Hartree–Fock's energies, which are often too deep. The rates depend strongly on those levels, so they're rougher than the peak. It's the total over all the ions that a collision gives, but leaves out excitation followed by autoionisation. Orbitals of like energies are listed together. Atoms beyond Ne have that basis uncontracted, and SBKJC core potentials, after Huo and Kim (Chem. Phys. Lett. 319, 576). Ionisation from those cores is left out.", "on_G₀W₀'s_levels": "The same sum, on ωB97X-D3(BJ)'s orbitals in that basis, with their binding energies from PySCF's G₀W₀ (density-fitted, by analytic continuation), and with no level moved. Each estimates a band of the photoelectron spectrum, without spin–orbit coupling, though beyond about 20 eV a real band often breaks up into satellites. Levels that DFT puts deeper than 40 eV only keep DFT's energies, and are marked so. A level's make-up is Löwdin's, in the free atoms' orbitals. Each spin has levels of its own, which only roughly stand for the ion's multiplets.", "dipole_and_polarisability": "ωB97M-V without its VV10 term, in PySCF, with all electrons in x2c-TZVPPall and diffuse functions. The polarisability is the electronic part alone, from the dipole in small static fields."}, "checks_against_measurements": ["On 1 measured peak cross section of a transition metal's compound, BEB on Hartree–Fock's levels is off by 0.30 Å² (2.0%), but that is too few to judge. BEB on G₀W₀'s levels is off by 9.7%.", "The rates, and the cross sections away from the peak, aren't checked.", "On 23 measured first photoelectron bands of transition metals' compounds (mostly closed shells), G₀W₀ is off by a mean of 0.25 eV (2.6%) and at most 0.7 eV, which passes the limit of 5% that was set beforehand. Their deeper levels aren't checked.", "On 16 measured polarisabilities (of hydrides, halides, three metallocenes and OsO4), ωB97M-V is off by a mean of 0.31 Å³ (3.6%), which passes the limit of 6% that was set beforehand, as do its trends. It had no case like this one, so this counts as unchecked."], "vertical_ionisation_energy_eV": {"ωB97M-V": 7.07, "PBE0-D3(BJ)": 7.1, "r²SCAN-D4": 7.07, "B2GP-PLYP-D3(BJ)": 7.07, "CCSD(T)": 7.11}, "Hartree–Fock_orbitals_[binding_eV,kinetic_eV,electrons]": [[8.1, 29.9, 1, "moved to the ionisation energy"], [12.1, 23.0, 4], [12.9, 31.1, 2], [13.8, 56.5, 4], [14.1, 55.1, 2], [14.3, 50.0, 2], [18.4, 56.5, 2], [18.9, 54.0, 2], [28.3, 15.9, 2], [34.7, 73.3, 3], [35.2, 73.5, 1], [40.5, 42.1, 1], [42.3, 41.3, 4], [42.9, 42.1, 1], [69.1, 27.7, 2], [559.2, 794.4, 4]], "BEB_cross_section_Å²": {"8 eV": 0.148, "10 eV": 0.464, "12 eV": 0.73, "15 eV": 1.93, "20 eV": 4.34, "30 eV": 7.58, "50 eV": 10.3, "70 eV": 11.0, "100 eV": 10.8, "200 eV": 8.81, "500 eV": 5.29, "1000 eV": 3.23}, "its_peak": {"eV": 78, "Å²": 11.0}, "BEB_rate_coefficient_for_Maxwellian_electrons_m³_per_s": {"kT = 2 eV": {"value": 5.6e-16, "with_the_methods'_highest_and_lowest_ionisation_energies": [5.5e-16, 5.6e-16]}, "kT = 3 eV": {"value": 3.2e-15, "with_the_methods'_highest_and_lowest_ionisation_energies": [3.1e-15, 3.2e-15]}, "kT = 5 eV": {"value": 1.7e-14, "with_the_methods'_highest_and_lowest_ionisation_energies": [1.7e-14, 1.7e-14]}, "kT = 10 eV": {"value": 7.9e-14, "with_the_methods'_highest_and_lowest_ionisation_energies": [7.9e-14, 7.9e-14]}}, "on_G₀W₀'s_levels": {"G₀W₀_levels_[binding_eV,kinetic_eV,electrons,make-up]": [[7.0, 29.0, 1, "68% Zr 4d, 29% Zr 5s"], [11.4, 27.5, 2, "86% Cl 3p"], [11.5, 23.7, 2, "90% Cl 3p"], [11.9, 37.4, 2, "62% Cl 3p, 33% O 2p"], [12.3, 55.5, 4, "86% O 2p"], [12.6, 55.6, 2, "86% O 2p"], [12.9, 44.5, 2, "55% O 2p, 26% Cl 3p"], [16.8, 58.3, 2, "67% O 2p"], [17.4, 55.6, 2, "70% O 2p"], [23.8, 15.9, 2, "91% Cl 3s"], [30.2, 74.8, 4, "71% O 2s"], [36.6, 41.6, 1, "100% Zr 4p"], [37.8, 40.8, 5, "93% Zr 4p"], [61.0, 27.8, 2, "98% Zr 4s", "DFT's"], [522.9, 793.8, 4, "100% O 1s", "DFT's"]], "BEB_cross_section_Å²": {"8 eV": 0.164, "10 eV": 0.492, "12 eV": 0.886, "15 eV": 2.66, "20 eV": 5.42, "30 eV": 8.98, "50 eV": 11.9, "70 eV": 12.6, "100 eV": 12.3, "200 eV": 9.93, "500 eV": 5.91, "1000 eV": 3.6}, "its_peak": {"eV": 76, "Å²": 12.6}, "BEB_rate_coefficient_for_Maxwellian_electrons_m³_per_s": {"kT = 2 eV": 6.8e-16, "kT = 3 eV": 4e-15, "kT = 5 eV": 2.1e-14, "kT = 10 eV": 9.5e-14}, "agreement": "Its first level, at 7.01 eV, is 1% below ωB97M-V's vertical ionisation energy. Its peak is 15% above that on Hartree–Fock's levels, and its rate at kT = 3 eV is 25% above theirs."}, "in_ωB97M-V": {"dipole_moment_D": 3.31, "mean_polarisability_Å³": 10.4}, "atoms_in_ωB97X-D3(BJ)_Å": "Zr 0.000 0.000 0.000; Cl -2.238 -0.209 -0.766; O 0.438 -0.449 1.813; H 0.717 -0.655 2.701; O 1.371 0.616 -1.193; H 2.090 0.916 -1.741", "run_times": ["ωB97X-D3(BJ) relaxations of a neutral species, with its vibrations, and its single points in four functionals and with spin–orbit coupling, and its ions at that structure, its Hartree–Fock orbitals and its dipole in small fields, in PySCF (6 atoms): 497 s on 4 vCPUs (AMD EPYC).", "ωB97X-D3(BJ) single points of a neutral and its cation, with the neutral's Hartree–Fock orbitals and G0W0 levels, in PySCF (6 atoms): 68 s on 4 vCPUs (Intel Xeon)."]}